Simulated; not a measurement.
{"formula": "C2HAg2ClN2S2", "space_group": "P2_1/c", "property": "spin–orbit splittings at the band edges", "method": {"name": "r²SCAN with spin–orbit coupling", "program": "dft", "known_error": "In our tests on 11 semiconductors with no atom heavier than tellurium, r²SCAN's split-off energies were typically 5% under the measured ones (in Carrier and Wei, arXiv:cond-mat/0403409), while its gaps are usually too narrow, and its spin splittings have had only one test against measurement (Sakano et al., arXiv:1205.3005)."}, "notes": ["The bands, and so the gap, were made self-consistent with spin–orbit coupling, with no atom moved.", "The crystal has an inversion, which with time reversal keeps every level twofold, so no band's spins are split.", "Coordinates of k are in the reciprocal axes of the conventional cell.", "The remaining notes are on the crystal's structure and ground state.", "r²SCAN+rVV10 puts Cu's and Ag's filled d levels too high, so such a compound's gap is typically 0.6 to 1.1 eV too narrow, and can close."], "structure": {"cell": {"a": 3.841, "b": 11.14, "c": 15.342, "beta": 91.96}, "sites": [["Ag", "4e", 0.0733, 0.0128, 0.4048], ["Ag", "4e", 0.386, 0.2117, 0.2266], ["C", "4e", 0.3927, 0.6451, 0.5987], ["C", "4e", 0.4501, 0.219, 0.5147], ["N", "4e", 0.3452, 0.1843, 0.4357], ["N", "4e", 0.4379, 0.2385, 0.8718], ["H", "4e", 0.2986, 0.5748, 0.6408], ["S", "4e", 0.3303, 0.645, 0.4873], ["S", "4e", 0.3868, 0.1407, 0.6091], ["Cl", "4e", 0.1047, 0.5506, 0.2686]], "relaxed_in": "r²SCAN+rVV10", "starting_structure": "a measured one from the Crystallography Open Database"}, "values": {"r²SCAN_gap_without_the_coupling_eV": 2.38, "r²SCAN_gap_with_the_coupling_eV": 2.37, "valence_top_at": "Γ", "conduction_bottom_at": "zone-boundary point k = (0, 0.5, 0)", "valence_spin_splitting_meV": 0, "valence_spin_splitting_coefficient_α_eV_Å": 0, "conduction_spin_splitting_meV": 0, "conduction_spin_splitting_coefficient_α_eV_Å": 0}, "ground_state": {"method": "r²SCAN+rVV10", "program": "dft", "energy_above_hull_meV_per_atom": 254, "magnetic_order": "none"}, "notes_on_the_results": {"notes": ["Without the coupling, neither edge is a threefold level that lies clear of the other bands, so no split-off energy is given."]}, "run_times": {"this_property": ["r²SCAN single point, 2 runs (40 atoms): 9 s (20 k-points) and 26 s (64 k-points) on 16 vCPUs (AMD EPYC).", "r²SCAN single point with band energies, 3 runs (40 atoms, 20 k-points): from 16 s (bands at 10 k-points) to 26 s (bands at 54 k-points) on 16 vCPUs (AMD EPYC), summing to 63 s.", "r²SCAN+SOC single point with band energies (40 atoms, 20 k-points, with a search for the band edges over many further k-points): 37 s on 16 vCPUs (AMD EPYC).", "Together these used 36 vCPU-minutes."]}}